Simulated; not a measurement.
{"formula": "Bi2ZrO5", "space_group": "Pnma", "property": "large polarons", "method": {"name": "r²SCAN, by Fröhlich's model and Feynman's solution of it, from the band masses, the Born charges and the vibrations at Γ", "program": "dft", "known_error": "In our tests on six simple semiconductors and halides, the electrons' coupling lay within 20% of the value that follows from measurements in five (listed by Devreese, arXiv:cond-mat/0004497) and was half of it in CuCl (whose measured phonon we took from memory), and holes, edges of d or f bands and compounds of Pb, Bi or Po weren't tested."}, "notes": ["Spin–orbit coupling is left out. Where an edge is made of the levels of Bi, other than s levels, it can change that carrier's mass severalfold, and the other values change with the mass.", "Masses are in electron masses, at the polar phonons' energy from each band edge, and α is the Fröhlich coupling. The model leaves out short-range forces, which can trap a carrier whatever its α.", "Here k is in the reciprocal vectors of the cell that is given.", "The remaining notes are on the crystal's structure and ground state.", "The gap in r²SCAN is typically 20 to 30% too narrow, by our tests.", "With spin–orbit coupling a gap in r²SCAN is usually too narrow, so it needn't be nearer the real one than the gap without."], "caution": "Some of these results are doubtful; see the notes after them.", "values": {"electron_frohlich_coupling": null, "electron_polaron_binding_meV": null, "electron_polaron_mass_m_e": null, "hole_frohlich_coupling": 2.06, "hole_polaron_binding_meV": 110, "hole_polaron_mass_m_e": 1.0, "mean_longitudinal_polar_phonon_meV": 52}, "structure": {"cell": {"a": 9.943, "b": 6.845, "c": 6.28}, "sites": [["Bi", "8d", 0.1731, 0.0003, 0.0208], ["Zr", "4c", 0.4978, 0.25, 0.9387], ["O", "4c", 0.2069, 0.25, 0.6632], ["O", "4c", 0.314, 0.25, 0.1345], ["O", "4c", 0.4917, 0.25, 0.587], ["O", "8d", 0.0843, 0.0308, 0.3464]], "relaxed_in": "r²SCAN", "starting_structure": "a calculated one from the Alexandria database"}, "ground_state": {"method": "r²SCAN", "program": "dft", "energy_above_hull_meV_per_atom": 53, "magnetic_order": "none"}, "notes_on_the_results": {"notes": ["ε∞ is 6.70 and ε₀ is too large to be sure of, and 1/ε∞ − 1/ε₀, as a mean over directions, is 0.144. The longitudinal polar modes that screen most lie between 20 and 77 meV. One mean stands for them only roughly.", "Electrons, at Γ: the conductivity mass is 0.42, and α uses ⟨√m⟩² = 0.44. Summed over the polar modes, α is 1.62, and with a mean phonon of 52 meV the length √(ħ/2mω) is 12.9 Å. The polaron is bound by 86.5 meV, and its mass is 0.58. None of these numbers for the electrons counts as a value, since in r²SCAN another valley at a point near k = (0, 0, 0.34), or a flat stretch of the band, lies within 0.05 eV of their edge, and the model leaves that out.", "Holes, at Γ: the conductivity mass is 0.66, and α uses ⟨√m⟩² = 0.71. Summed over the polar modes, α is 2.06, and with a mean phonon of 52 meV the length √(ħ/2mω) is 10.2 Å. The polaron is bound by 110 meV, and its mass is 1.0. By direction and band, the masses run from about 0.42 to 1.4 or more, so one mass stands for them only roughly.", "The lowest vibration at Γ, at 8i cm⁻¹, is too near zero to tell whether the crystal would distort.", "The remaining notes are on the crystal's structure and ground state.", "The ground state's band edges weren't searched for again with spin–orbit coupling, so its gap with that may be too wide."]}, "run_times": {"this_property": ["r²SCAN DFPT Γ-point phonons, permittivity and Born charges with their ground state (32 atoms, 36 k-points, further k-points of its own for the field's response): 3.0 min on 16 vCPUs (AMD EPYC).", "r²SCAN DFPT Γ-point phonons with their ground state (32 atoms, 150 k-points): 5.3 min on 16 vCPUs (AMD EPYC).", "r²SCAN single point with band energies (32 atoms, 24 k-points, bands at 56 k-points): 22 s on 16 vCPUs (AMD EPYC).", "r²SCAN single point with band energies, 2 runs (32 atoms, 24 k-points, bands at 7 k-points): 26 to 28 s each on 4 vCPUs (AMD EPYC).", "Together these used 2.4 vCPU-hours."]}}